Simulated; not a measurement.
{"formula": "NbFeB", "space_group": "P-62m", "property": "surface energy and work function", "of": {"face": "(1 1 -2 1)", "terminations": ["FeB, with Nb at 0.42 Å beneath it as cut", "2 B, with 2 Nb at 0.20 Å beneath it as cut"]}, "method": {"name": "r²SCAN on a slab", "program": "dft", "known_error": "In our r²SCAN tests on four faces of Fe and Ni, work functions were 0.25 to 1.0 eV too low, and Fe's mean surface energy matched measurement; other magnets' are untested."}, "notes": ["Those differ slightly, which adds to the error of any difference between the runs, and can by itself fail a check.", "The slab was started in the crystal's magnetic order, and no other was tried at the face.", "The surface stress is rough: in our test on one face of a metal, it went from 0.8 to 1.9 N/m with the mesh and the thickness.", "The moments are sizes, for each element's outermost atoms, however deep those lie. Each is within a sphere whose radius is about 0.4 of its atom's shortest bond, so a change in that bond at the face changes the value by that alone.", "The slab's two sides differ, so its energy and stress are their means, and any pair of numbers is in the order of the terminations.", "The slab is bare and stoichiometric. A learned potential (PET-OMat) chose its cut and starting positions, from which r²SCAN relaxed it, with its middle held. A reconstruction may have been missed, and no other thickness was tried.", "The remaining notes are on the crystal's structure and ground state.", "A real form can lie above another if it is made at high pressure or temperature. DFT can also misrank two forms, as r²SCAN puts rutile above anatase, and hcp Co above bcc.", "r²SCAN puts the magnetic metals Cr, Fe and Co too low in energy beside many of their compounds, so one that has been made can seem unstable, most of all where that element is among its competing phases.", "r²SCAN can give a metal moments that are too large, or that the real one lacks, and can choose the wrong order."], "caution": "The crystal's structure or ground state is in some doubt; see the notes after the results.", "values": {"mean_surface_energy_J_per_m2": 3.06, "work_function_eV": [4.4, 4.4], "mean_tensile_surface_stress_averaged_over_directions_N_per_m": 2.1, "outer_atoms_move_out_from_slab_middle_A": [{"Fe": -0.13, "B": -0.16}, {"B": -0.13}], "moment_within_spheres_of_topmost_atoms_μB": [{"Fe": 2.36}, {"Fe": 2.24}], "their_moment_within_spheres_in_the_crystal_μB": [{"Fe": 1.82}, {"Fe": 1.54}]}, "structure": {"cell": {"a": 6.036, "c": 3.172}, "sites": [["Nb", "3f", 0.4094, 0, 0], ["Fe", "3g", 0.7569, 0, 0.5], ["B", "1a", 0, 0, 0], ["B", "2d", "1/3", "2/3", 0.5]], "relaxed_in": "r²SCAN", "starting_structure": "a calculated one from the Materials Project", "slab": {"atoms": 45, "thickness_A": 10.9, "surface_cell": {"a": 6.82, "b": 6.82, "gamma": 100.0}}}, "ground_state": {"method": "r²SCAN", "program": "dft", "energy_above_hull_meV_per_atom": 62, "magnetic_order": "ferrimagnetic"}, "notes_on_the_results": {"notes": ["The cut breaks 19.7 Nb–Fe (2.62 to 2.68 Å), 15.3 Nb–B (2.41 to 2.46 Å), 15.3 Nb–Nb (3.16 to 3.17 Å), 10.9 Fe–B (2.16 to 2.32 Å) and 4.4 Fe–Fe (2.54 Å) bonds per nm², for the two new faces together.", "The remaining notes are on the crystal's structure and ground state.", "Another structure of this formula, one built by analogy in space group Cmcm, lies 9 meV per atom below the crystal.", "A non-collinear magnetic order, of which none was calculated, is likely to be lower.", "In its magnetic order, a distortion shifts atoms by up to 0.01 Å, which is averaged out in the structure that is given."]}, "run_times": {"this_property": ["The learned potential PET-OMat, first guess at the structure, which DFT may not use (9 atoms): 9 s on 4 vCPUs (AMD EPYC).", "The learned potential PET-OMat, screening and relaxations of candidate slabs, 3 runs (at most 96 atoms): from 22 s (1 face) to 2.6 min (10 faces) on 16 vCPUs, summing to 3.7 min.", "r²SCAN relaxation in a fixed cell, 4 runs (spin-polarised, cell with vacuum): from 69 s (18 atoms, 72 k-points, 5 steps) to 2.1 min (45 atoms, 36 k-points, 6 steps) on 16 vCPUs (AMD EPYC), summing to 6.3 min.", "r²SCAN single point (45 atoms, 64 k-points, spin-polarised, cell with vacuum): 8 s on one H100 GPU.", "r²SCAN single point, 2 runs (spin-polarised): 44 s (9 atoms, 1,701 k-points) and 2.0 min (36 atoms, 81 k-points, cell with vacuum) on 16 vCPUs (AMD EPYC).", "r²SCAN single point, 2 runs (9 atoms, spin-polarised): 13 min (2,106 k-points) and 18 min (1,920 k-points) on 4 vCPUs (Intel Xeon).", "r²SCAN single point, 2 runs (18 atoms, 162 k-points, spin-polarised, cell with vacuum): 2.7 min each on 16 vCPUs (AMD EPYC).", "Together these used 6.9 vCPU-hours and 8 s of an H100.", "These runs were for 4 cuts of its faces together."]}}